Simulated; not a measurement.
{"formula": "Y2CrZnC", "space_group": "P4/mmm", "property": "plasma frequency and Fermi velocity", "method": {"name": "r²SCAN", "program": "The DFT code and BoltzTraP2 26.3.1", "known_error": "In our tests on 28 metals, its plasma frequencies missed the measured ones by 13% in the median and were mostly too high, most of all in the magnets Fe and FeSn, at 1.7 and 2.6 times the measured."}, "notes": ["BoltzTraP2 interpolated the bands from 504 irreducible k-points. The sums over the Fermi surface are at 300 K, without spin–orbit coupling. The plasma frequency is Drude's, unscreened. All electrons are taken to have one mean free path λ, which isn't calculated. Correlations that make electrons heavier are left out.", "These are the figures of the magnetic order that is given, and can change much with that order.", "The remaining notes are on the crystal's structure and ground state.", "r²SCAN puts the magnetic metals Cr, Fe and Co too low in energy beside many of their compounds, so one that has been made can seem unstable, most of all where that element is among its competing phases.", "r²SCAN can give a metal moments that are too large, or that the real one lacks, and can choose the wrong order."], "values": {"plasma_frequency_eV": 2.94, "rms_fermi_velocity_1e5_m_per_s": 4.66, "resistivity_times_mean_free_path_1e-16_ohm_m2": 27.6, "lowest_plasma_frequency_eV": 2.72, "highest_plasma_frequency_eV": 3.35, "resistivity_times_mean_free_path_along_best_axis_1e-16_ohm_m2": 21.5, "resistivity_times_mean_free_path_along_worst_axis_1e-16_ohm_m2": 32.1, "spin_polarisation_of_current_percent": 27}, "structure": {"cell": {"a": 4.991, "c": 3.889}, "sites": [["Y", "2e", 0, 0.5, 0.5], ["Cr", "1a", 0, 0, 0], ["Zn", "1c", 0.5, 0.5, 0], ["C", "1b", 0, 0, 0.5]], "relaxed_in": "r²SCAN", "starting_structure": "a calculated one from the Alexandria database"}, "ground_state": {"method": "r²SCAN", "program": "dft", "energy_above_hull_meV_per_atom": 18, "magnetic_order": "ferromagnetic"}, "notes_on_the_results": {"notes": ["The plasma frequency is 2.72 eV in the ab plane and 3.35 along c, with a root mean square of 2.94.", "The resistivity times λ is 32.1 × 10⁻¹⁶ Ω m² in the ab plane and 21.5 along c, with a harmonic mean of 27.6.", "The mean plasma frequency is 2.35 eV for the majority spin and 1.77 eV for the minority spin, which add in squares. In these sums the two spins have 0.15 and 0.15 states per eV and atom, with root-mean-square velocities of 5.25 and 3.98 × 10⁵ m/s. With one relaxation time, the current's spin polarisation is 27%, in favour of the majority spin."]}, "run_times": {"this_property": ["r²SCAN single point with band energies (5 atoms, 882 k-points, bands at 90 k-points, spin-polarised): 22 s on 4 vCPUs (AMD EPYC).", "r²SCAN single point with band energies, 4 runs (5 atoms, 882 k-points, spin-polarised): from 10 s (bands at 210 k-points) to 13 s (bands at 504 k-points) on 16 vCPUs (AMD EPYC), summing to 43 s.", "BoltzTraP2, band interpolation and Boltzmann transport, 3 runs (5 atoms, 10 bands): from 4 s (90 irreducible k-points) to 5 s (504 irreducible k-points) on 4 vCPUs (AMD EPYC), summing to 13 s.", "Together these used 14 vCPU-minutes."]}}